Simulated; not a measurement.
{"formula": "Ta3Ga", "space_group": "Cmcm", "property": "plasma frequency and Fermi velocity", "method": {"name": "r²SCAN", "program": "The DFT code and BoltzTraP2 26.3.1", "known_error": "In our tests on 28 metals, its plasma frequencies missed the measured ones by 13% in the median and were mostly too high, most of all in the magnets Fe and FeSn, at 1.7 and 2.6 times the measured."}, "notes": ["BoltzTraP2 interpolated the bands from 1630 irreducible k-points. The sums over the Fermi surface are at 300 K, without spin–orbit coupling. The plasma frequency is Drude's, unscreened. All electrons are taken to have one mean free path λ, which isn't calculated. Correlations that make electrons heavier are left out."], "caution": "The crystal's structure or ground state is in some doubt; see the notes after the results.", "values": {"plasma_frequency_eV": 2.76, "rms_fermi_velocity_1e5_m_per_s": 3.62, "resistivity_times_mean_free_path_1e-16_ohm_m2": 24.7, "lowest_plasma_frequency_eV": 2.52, "highest_plasma_frequency_eV": 2.92, "resistivity_times_mean_free_path_along_best_axis_1e-16_ohm_m2": 21.9, "resistivity_times_mean_free_path_along_worst_axis_1e-16_ohm_m2": 29.3}, "structure": {"cell": {"a": 6.201, "b": 9.487, "c": 4.65}, "sites": [["Ta", "4c", 0, 0.1327, 0.25], ["Ta", "8g", 0.2385, 0.3919, 0.25], ["Ga", "4c", 0, 0.6574, 0.25]], "relaxed_in": "r²SCAN", "starting_structure": "a calculated one from the Alexandria database"}, "ground_state": {"method": "r²SCAN", "program": "dft", "energy_above_hull_meV_per_atom": 49, "magnetic_order": "none"}, "notes_on_the_results": {"notes": ["The plasma frequency is 2.92 eV along c, 2.82 along a and 2.52 along b, with a root mean square of 2.76. On their own k-mesh, these sums have 0.38 states per eV and atom at the Fermi level.", "The resistivity times λ is 21.9 × 10⁻¹⁶ Ω m² along c, 24.1 along a and 29.3 along b, with a harmonic mean of 24.7.", "The remaining notes are on the crystal's structure and ground state.", "Learned potentials relaxed some other structures of this formula and put them higher, and DFT didn't calculate them, so one may still be lower."]}, "run_times": {"this_property": ["r²SCAN single point with band energies (8 atoms, 360 k-points, bands at 105 k-points): 19 s on 4 vCPUs (AMD EPYC).", "r²SCAN single point with band energies, 6 runs (8 atoms, 360 k-points): from 10 s (bands at 248 k-points) to 22 s (bands at 1,630 k-points) on 16 vCPUs (AMD EPYC), summing to 87 s.", "BoltzTraP2, band interpolation and Boltzmann transport, 4 runs (8 atoms, 4 bands): from 3 s (105 irreducible k-points) to 12 s (1,630 irreducible k-points) on 4 vCPUs, summing to 22 s.", "Together these used 26 vCPU-minutes."]}}